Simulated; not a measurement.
{"series": "Interstitials in monolayer WSi₂N₄", "what_changes": "what is put in", "about": "These values are gathered from the members' own records, and the series may have further members that aren't given here. A pair of members is compared in the methods that have both. The methods disagree on it if two put it in opposite orders, each by more than any stated margin, and it's otherwise too close to tell if one is within that margin. Signs are counted likewise. A percentage is null where the mean size is within the margin. Agreement between methods doesn't show that they're right.", "quantities": [{"quantity": "the neutral defect's formation energy, with every element from its own phase, in eV", "methods_and_checks": ["Plane-wave DFT, of single defects or pairs in free-standing monolayers, in cells of 72 to 252 sites at Γ, with no spin–orbit coupling. Each charge's lowest shape and spin was searched for, and charged cells are corrected to a lone defect. HSE06, r²SCAN+rVV10 and rev-vdW-DF2 are relaxed on their own lattices. The screened hybrid, whose exact exchange follows the sheet's screening, is a single point on HSE06's structure. X_Y is X on a site of Y, v a vacancy, ad an adatom and i an interstitial. The levels missed their lab check, by about 15% of the gap against 12 that were measured on substrates, and ordered those no better than chance. HSE06's type of doping was right in 24 of 26 cases. No formation energy was checked against a measurement."], "members": [{"member": "N_i", "note": "At the charge 0 the same atoms were 1.5 eV lower as another defect, in HSE06, which isn't counted.", "HSE06": 6.38, "r²SCAN+rVV10": 6.09, "rev-vdW-DF2": 5.77}, {"member": "Si_i", "note": "At the charge 0 the same atoms were 4.5 eV lower as another defect, in HSE06, which isn't counted.", "HSE06": 8.83, "r²SCAN+rVV10": 8.77, "rev-vdW-DF2": 8.54}, {"member": "W_i", "note": "At the charge 0 the same atoms were 3.0 eV lower as another defect, in HSE06, which isn't counted.", "HSE06": 10.61, "r²SCAN+rVV10": 10.46, "rev-vdW-DF2": 9.82}], "agreement": {"margin": 0.1, "all methods": {"on_each_member's_sign": {"agree": 3, "disagree": 0}, "on_each_pair's_order": {"agree": 3, "disagree": 0}}, "r²SCAN+rVV10 against HSE06": {"on_each_member's_sign": {"agree": 3, "disagree": 0}, "on_each_pair's_order": {"agree": 3, "disagree": 0}, "mean_difference": -0.167, "mean_absolute_difference_as_percent_of_the_mean_size": 1.9, "mean_absolute_difference_in_changes_between_members_as_percent_of_their_mean_size": 5.4}, "rev-vdW-DF2 against HSE06": {"on_each_member's_sign": {"agree": 3, "disagree": 0}, "on_each_pair's_order": {"agree": 3, "disagree": 0}, "mean_difference": -0.563, "mean_absolute_difference_as_percent_of_the_mean_size": 6.5, "mean_absolute_difference_in_changes_between_members_as_percent_of_their_mean_size": 11.8}}}, {"quantity": "the (+1/0) level, in eV above the middle of each method's own gap", "methods_and_checks": ["Plane-wave DFT, of single defects or pairs in free-standing monolayers, in cells of 72 to 252 sites at Γ, with no spin–orbit coupling. Each charge's lowest shape and spin was searched for, and charged cells are corrected to a lone defect. HSE06, r²SCAN+rVV10 and rev-vdW-DF2 are relaxed on their own lattices. The screened hybrid, whose exact exchange follows the sheet's screening, is a single point on HSE06's structure. X_Y is X on a site of Y, v a vacancy, ad an adatom and i an interstitial. The levels missed their lab check, by about 15% of the gap against 12 that were measured on substrates, and ordered those no better than chance. HSE06's type of doping was right in 24 of 26 cases. No formation energy was checked against a measurement."], "members": [{"member": "N_i", "note": "HSE06's gap is 2.64 eV. At the charge +1 the same atoms were 0.2 eV lower as another defect, in r²SCAN+rVV10's rough search, which isn't counted. At the charge 0 the same atoms were 1.5 eV lower as another defect, in HSE06, which isn't counted.", "HSE06": -1.24, "screened hybrid": -1.23, "r²SCAN+rVV10": -1.25, "rev-vdW-DF2": -1.17}, {"member": "Si_i", "note": "HSE06's gap is 2.64 eV. At the charge 0 the same atoms were 4.5 eV lower as another defect, in HSE06, which isn't counted.", "HSE06": -0.68, "screened hybrid": -0.67, "r²SCAN+rVV10": -0.7, "rev-vdW-DF2": -0.61}, {"member": "W_i", "note": "HSE06's gap is 2.64 eV. At the charge 0 the same atoms were 3.0 eV lower as another defect, in HSE06, which isn't counted.", "HSE06": -0.81, "screened hybrid": -0.77, "r²SCAN+rVV10": -0.8, "rev-vdW-DF2": -0.77}], "agreement": {"margin": 0.1, "all methods": {"on_each_member's_sign": {"agree": 3, "disagree": 0}, "on_each_pair's_order": {"agree": 2, "disagree": 0, "too_close_to_tell": 1}}, "screened hybrid against HSE06": {"on_each_member's_sign": {"agree": 3, "disagree": 0}, "on_each_pair's_order": {"agree": 2, "disagree": 0, "too_close_to_tell": 1}, "mean_difference": 0.02, "mean_absolute_difference_as_percent_of_the_mean_size": 2.2, "mean_absolute_difference_in_changes_between_members_as_percent_of_their_mean_size": 5.4}, "r²SCAN+rVV10 against HSE06": {"on_each_member's_sign": {"agree": 3, "disagree": 0}, "on_each_pair's_order": {"agree": 2, "disagree": 0, "too_close_to_tell": 1}, "mean_difference": -0.00667, "mean_absolute_difference_as_percent_of_the_mean_size": 1.5, "mean_absolute_difference_in_changes_between_members_as_percent_of_their_mean_size": 5.4}, "rev-vdW-DF2 against HSE06": {"on_each_member's_sign": {"agree": 3, "disagree": 0}, "on_each_pair's_order": {"agree": 3, "disagree": 0}, "mean_difference": 0.06, "mean_absolute_difference_as_percent_of_the_mean_size": 6.6, "mean_absolute_difference_in_changes_between_members_as_percent_of_their_mean_size": 5.4}}}, {"quantity": "the (0/-1) level, in eV above the middle of each method's own gap", "methods_and_checks": ["Plane-wave DFT, of single defects or pairs in free-standing monolayers, in cells of 72 to 252 sites at Γ, with no spin–orbit coupling. Each charge's lowest shape and spin was searched for, and charged cells are corrected to a lone defect. HSE06, r²SCAN+rVV10 and rev-vdW-DF2 are relaxed on their own lattices. The screened hybrid, whose exact exchange follows the sheet's screening, is a single point on HSE06's structure. X_Y is X on a site of Y, v a vacancy, ad an adatom and i an interstitial. The levels missed their lab check, by about 15% of the gap against 12 that were measured on substrates, and ordered those no better than chance. HSE06's type of doping was right in 24 of 26 cases. No formation energy was checked against a measurement."], "members": [{"member": "N_i", "note": "HSE06's gap is 2.64 eV. At the charge 0 the same atoms were 1.5 eV lower as another defect, in HSE06, which isn't counted. At the charge -1 the same atoms were 1.7 eV lower as another defect, in r²SCAN+rVV10's rough search, which isn't counted.", "HSE06": -0.31, "screened hybrid": -0.22, "r²SCAN+rVV10": -0.29, "rev-vdW-DF2": -0.34}, {"member": "Si_i", "note": "HSE06's gap is 2.64 eV. At the charge 0 the same atoms were 4.5 eV lower as another defect, in HSE06, which isn't counted. At the charge -1 the same atoms were 0.8 eV lower as another defect, in r²SCAN+rVV10's rough search, which isn't counted.", "HSE06": 1.14, "screened hybrid": 1.19, "r²SCAN+rVV10": 1.05, "rev-vdW-DF2": 0.87}, {"member": "W_i", "note": "HSE06's gap is 2.64 eV. At the charge 0 the same atoms were 3.0 eV lower as another defect, in HSE06, which isn't counted.", "HSE06": 0.96, "screened hybrid": 0.93, "r²SCAN+rVV10": 0.82, "rev-vdW-DF2": 0.85}], "agreement": {"margin": 0.1, "all methods": {"on_each_member's_sign": {"agree": 3, "disagree": 0}, "on_each_pair's_order": {"agree": 2, "disagree": 0, "too_close_to_tell": 1}}, "screened hybrid against HSE06": {"on_each_member's_sign": {"agree": 3, "disagree": 0}, "on_each_pair's_order": {"agree": 3, "disagree": 0}, "mean_difference": 0.0367, "mean_absolute_difference_as_percent_of_the_mean_size": 7.1, "mean_absolute_difference_in_changes_between_members_as_percent_of_their_mean_size": 8.3}, "r²SCAN+rVV10 against HSE06": {"on_each_member's_sign": {"agree": 3, "disagree": 0}, "on_each_pair's_order": {"agree": 3, "disagree": 0}, "mean_difference": -0.07, "mean_absolute_difference_as_percent_of_the_mean_size": 10.4, "mean_absolute_difference_in_changes_between_members_as_percent_of_their_mean_size": 11.0}, "rev-vdW-DF2 against HSE06": {"on_each_member's_sign": {"agree": 3, "disagree": 0}, "on_each_pair's_order": {"agree": 2, "disagree": 0, "too_close_to_tell": 1}, "mean_difference": -0.137, "mean_absolute_difference_as_percent_of_the_mean_size": 17.0, "mean_absolute_difference_in_changes_between_members_as_percent_of_their_mean_size": 16.6}}}]}